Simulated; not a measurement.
{"formula": "CaZrV2O8", "space_group": "I-4m2", "property": "point defect", "of": {"defect": "Ho on Ca's site"}, "method": {"name": "r²SCAN supercell at one k-point, searched from several starting structures in PBEsol, corrected for its size, and set against HSE06's band edges, with the 4f electrons of Ho held in the core, as many as Ho³⁺ has", "program": "VASP 6.6.1, with our DFT code for the band edges and the permittivity, and pydefect 0.10.1 for the correction", "known_error": "This sort of defect wasn't checked systematically, but donors' levels deeper than 0.1 eV were 0.4 eV from measured ones on average, and anion vacancies' 0.6 eV; any level at which the 4f shell of Ho gains or loses an electron is missing, and so is any charge that needs one; formation energies were 0.5 eV off for Schottky and Frenkel pairs, nearly all in halides, and a like calculation of neutral oxygen vacancies was 0.8 eV off."}, "notes": ["Charges from +1 to −1 were calculated, in a supercell of 72 atoms whose images lie 9.9 Å apart. There, at one mean-value k-point, away from Γ, VASP relaxed ten defect structures with PBEsol, and then, with r²SCAN, the best at each charge that the defect held. A relaxation stops, often at its first step in the second functional, once it is predicted to gain under 4 meV more in the first or 8 meV in the second, and that gain is counted. One that runs out of steps may have up to 50 meV left. The size correction (after Kumagai and Oba) uses a static permittivity of 13 to 21 by axis.", "Only the nearest neighbours are listed, so longer bonds may be left out. In such a compound of V, HSE06's gap may be too wide as well as too narrow, and the levels' depths err with it. The edges' error also passes into the formation energies of charged states, and of those with a shallow or localised carrier.", "The remaining notes are on the crystal's structure and ground state.", "In our tests on thirteen oxides of pentavalent V, the gap in r²SCAN was from 13% narrower than the measured one to 30% wider, and more often wider."], "caution": "Some of these results are doubtful; see the notes after them.", "structure": {"cell": {"a": 7.011, "c": 6.143}, "sites": [["Ca", "2a", 0, 0, 0], ["Zr", "2c", 0, 0.5, 0.25], ["V", "2b", 0, 0, 0.5], ["V", "2d", 0, 0.5, 0.75], ["O", "8i", 0.1964, 0, 0.6649], ["O", "8i", 0.3219, 0, 0.0612]], "relaxed_in": "r²SCAN", "starting_structure": "a calculated one from the Materials Project"}, "values": {"host_band_gap_eV": 3.98, "stable_charges": [1, 0], "further_charges_may_be_stable": true, "transition_levels": [{"charges": "+1/0", "above_valence_band_eV": 3.51, "below_conduction_band_eV": 0.47, "kind": "electron localised at the defect"}], "formation_energy_with_fermi_level_at_valence_band_top_eV": {"+1": -3.02, "0": 0.49}, "formation_energy_with_fermi_level_in_mid_gap_eV": -1.03, "growth_for_these_energies": {"favours_the_defect": "most", "chemical_potentials_from_elements_at_0_K_eV": {"Ho": -8.15, "Ca": -5.91}, "in_equilibrium_with": ["solid ZrO₂ from the Materials Project", "solid V₉O₁₇", "solid V₆O₁₃ from the Materials Project", "solid HoVO₄ from the Materials Project"]}, "unpaired_electrons_outside_4f_shells": {"+1": 0, "0": 1}, "capture_of_a_carrier": {"charge_before": 0, "captures": "hole", "zero_phonon_line_eV": 3.51, "relaxation_energy_eV": 0.99, "mean_phonon_energy_meV": 88, "huang_rhys_factor": 11.3, "classical_barrier_to_nonradiative_capture_eV": 1.6, "emission_peak_if_radiative_eV": 2.52, "emission_width_at_300_K_eV": 0.72}}, "ground_state": {"method": "r²SCAN", "program": "our DFT code", "energy_above_hull_meV_per_atom": 0, "magnetic_order": "none"}, "notes_on_the_results": {"notes": ["Aligned by the mean electrostatic potential, HSE06's valence-band top lies 0.67 eV below r²SCAN's, and its conduction-band bottom 0.45 eV above r²SCAN's, whose gap is 2.86 eV with the supercell's settings. Unless it is said below, a deep level stays put while those edges move, so its depth changes by that edge's shift.", "At the level (+1/0) the electron is localised on a single V (one with 4 O neighbours). Its energy is taken from the orbital that it fills, in the distorted cell with that orbital empty, since r²SCAN would spread it out, and moves with the conduction-band bottom from r²SCAN to HSE06. It isn't known whether the defect can turn negative, since no starting structure put a second electron into the first one's distortion.", "At a charge of +1, it has 8 O at 2.24 to 2.41 Å, where Ca had 8 O at 2.29 to 2.48 Å. At a charge of 0 the defect has the localised electron. 75% of its orbital is on one V. The V's 4 bonds to O, of 1.72 Å, lengthen by between 0.04 and 0.08 Å.", "At a charge of 0 the defect can capture a hole from the valence-band top, which frees 3.51 eV. The atoms then move, by 1.7 amu^½ Å in mass-weighted distance, and give 0.99 eV to phonons, so the emission peaks at 2.52 eV. Of that relaxation, 0.30 eV is the correction for the cell's size, mostly for the ions' polarisation beyond it. The motion and its forces are only those within the cell. By the forces that set off that motion, the phonons' mean energy is 88 meV, and so the Huang–Rhys factor is 11. That makes the band 0.69 eV wide at half its height in the cold, and 0.72 eV at 300 K. The two states' parabolas cross 1.6 eV up, which is the classical barrier to capture without light. Any error in HSE06's gap passes into these energies. Stiff modes rule the phonons' mean energy, so the Huang–Rhys factor is a lower bound. This isn't the light of a transition within Ho's own d or f shells, which wasn't calculated. The hole is taken from its band's edge, though by this method it first traps itself in this crystal, by 0.35 eV, which would lower the zero-phonon line by as much. In our tests in GaN, this method's emission peaks were 0.15 to 0.9 eV too low.", "The 4f electrons of Ho are held in the core, so any band edge, level or trapping that they would bring is left out. At a charge of −1 the extra electrons spread widely from each of the search's usual starting structures that settled in PBEsol, whose conduction band lies too low. So four distorted starting structures were relaxed again at a k-point where that band lies 0.28 eV higher. None gave a settled structure with those electrons localised in the gap. A DX centre isn't ruled out.", "O₂ is taken as no richer than at 1000 K and 1 bar, and all else is at 0 K. With the Fermi level less than 3.02 eV above the valence-band top its energy is below zero, so it would form until it had pushed the Fermi level back."]}, "run_times": {"this_property": ["Our DFT code, r²SCAN single point (12 atoms, 4×4×4 k-mesh): 4 s on 4 vCPUs (AMD EPYC 9R45).", "Our DFT code, HSE06 single point with band energies (12 atoms, 4×4×4 k-mesh, bands at 1 k-point): 28 s on 16 vCPUs (AMD EPYC).", "Our DFT code, r²SCAN single point with band energies (12 atoms, 5×5×5 k-mesh, bands at 4 k-points): 8 s on 4 vCPUs (AMD EPYC).", "Our DFT code, r²SCAN DFPT Γ-point phonons, permittivity and Born charges with their ground state (12 atoms, 5×5×5 k-mesh, further k-points of its own for the field's response): 1.8 min on 4 vCPUs (Intel Xeon Platinum 8488C).", "pydefect, finite-size charge corrections, 12 runs: 2 to 3 s each on 4 vCPUs, summing to 26 s.", "Its runs, timed or not, include those on the perfect crystal, and any on an element, but not those behind its hull of competing phases."]}}